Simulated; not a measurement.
{"formula": "Pt3In2Bi", "space_group": "Cmcm", "property": "relaxed structure and formation energy", "method": {"name": "r²SCAN", "program": "dft", "known_error": "On alloys and other crystals with few anions or none in our tests, it missed measured formation enthalpies by 0.05 eV per atom and volumes by 1.5% on average. Its competing phases and elements may have used any of our builds. Put on one zero, their energies agreed within 0.13 meV per atom in nine of ten, but about one magnetic run in fifty ended in another state."}, "notes": ["A learned potential took the relaxation's first steps, and DFT finished it. No distortion of lower symmetry was looked for, except any that an order of spins or orbitals brings, so the crystal may be unstable against one.", "The values with spin–orbit coupling rest on a further run, with no atom moved. All the others leave it out. In our tests on four compounds of Pb, formation energies lay 0.12 eV per atom below measured enthalpies on average without the coupling, and 0.03 below with it.", "The hull is built from a list of measured and predicted phases of these elements, in the same method. Most of those were relaxed by a learned potential and then loosely by DFT, which in a few left the potential's cell as it was.", "In our tests the cohesive energies of 22 transition metals missed by 0.4 eV per atom on average, and a compound carries its elements' errors in proportion.", "Without spin–orbit coupling, which lowers free atoms of Tl, Pb, Bi and Po, the cohesive energy is too high.", "The states at the Fermi level are averaged over about 0.1 eV.", "A label such as Pt1 counts that element's sites, in the structure's order.", "The formation energy is relative to fcc Pt, tetragonal In and rhombohedral Bi.", "Our list of phases has no other structure of this formula, so none was compared."], "structure": {"cell": {"a": 12.604, "b": 7.254, "c": 5.535}, "sites": [["Pt", "4a", 0, 0, 0], ["Pt", "8e", 0.3284, 0, 0], ["In", "8g", 0.1671, 0.1664, 0.25], ["Bi", "4c", 0, 0.6684, 0.25]], "relaxed_in": "r²SCAN", "before_relaxation": {"source": "a calculated one from the Alexandria database", "space_group": "Cmcm", "cell": {"a": 12.659, "b": 7.368, "c": 5.575}, "sites": [["Pt", "4a", 0, 0, 0], ["Pt", "8e", 0.328, 0, 0], ["In", "8g", 0.1667, 0.1691, 0.25], ["Bi", "4c", 0, 0.6693, 0.25]]}}, "values": {"formation_energy_eV_per_atom": -0.513, "energy_above_hull_meV_per_atom": 7, "cohesive_energy_eV_per_atom": 4.53, "band_gap_eV": 0.0, "states_at_fermi_level_per_eV_per_atom": 0.38, "unenhanced_sommerfeld_coefficient_mJ_per_K2_per_mol_of_atoms": 0.91, "density_g_per_cm3": 13.44, "volume_Å3_per_atom": 21.08, "magnetic_order": "none", "formation_energy_with_spin_orbit_eV_per_atom": -0.448, "band_gap_with_spin_orbit_eV": 0.0, "states_at_fermi_level_with_spin_orbit_per_eV_per_atom": 0.42, "dimensions_of_bonding": 3, "is_polar": false, "nearest_neighbours_Å": {"Pt–In": 2.74, "Pt–Bi": 2.77, "Pt–Pt": 2.77}, "neighbours": {"Pt1": "2 Pt at 2.77 Å, 2 Bi at 2.77 Å and 4 In at 2.79 Å", "Pt2": "4 In (2 at 2.74 and 2 at 2.79 Å), 2 Pt at 2.77 Å and 2 Bi at 2.84 Å", "In": "6 Pt (2 at 2.74 and 4 at 2.79 Å)", "Bi": "6 Pt (2 at 2.77 and 4 at 2.84 Å)"}, "shortest_distances_of_other_pairs_Å": {"In–In": 3.67, "In–Bi": 3.68, "Bi–Bi": 3.69}, "lowest_mixture_of_other_formulas": [{"formula": "Pt3In2", "space_group": "P6_3/mmc", "share_of_atoms": 0.417, "formation_energy_eV_per_atom": -0.583, "structure_is_from": "the Materials Project"}, {"formula": "PtIn", "space_group": "P6_3/mmc", "share_of_atoms": 0.333, "formation_energy_eV_per_atom": -0.626, "structure_is_from": "OQMD"}, {"formula": "PtBi2", "space_group": "Pbca", "share_of_atoms": 0.25, "formation_energy_eV_per_atom": -0.276, "structure_is_from": "the Materials Project"}], "energy_above_that_mixture_meV_per_atom": 7}, "notes_on_the_results": {"notes": ["The relaxed crystal is itself among the listed phases, one from Alexandria.", "No lower state came from starting with parallel spins."]}, "run_times": {"relaxation_and_ground_state": ["The learned potential PET-MAD, first guess at the structure, which DFT may not use (12 atoms): 12 s on 4 vCPUs (Intel Xeon).", "r²SCAN single point, 4 runs (12 atoms): from 13 s (120 k-points, light settings) to 25 s (120 k-points, spin-polarised, light settings) on 4 vCPUs (AMD EPYC), summing to 73 s.", "r²SCAN single point (12 atoms, 360 k-points): 11 s on 16 vCPUs (AMD EPYC).", "r²SCAN relaxation (12 atoms, 175 k-points, 5 steps): 13 s on 16 vCPUs (AMD EPYC).", "r²SCAN single point with band energies (12 atoms, 192 k-points, bands at 166 k-points): 26 s on 16 vCPUs (AMD EPYC).", "r²SCAN single point with density of states (12 atoms, 90 k-points, 720-point k-mesh for the density of states): 13 s on 16 vCPUs (AMD EPYC).", "r²SCAN+SOC single point with density of states (12 atoms, 90 k-points, 720-point k-mesh for the density of states): 44 s on 16 vCPUs (AMD EPYC).", "Together these used 34 vCPU-minutes."]}}